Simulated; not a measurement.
{"formula": "Sr4V2O4(Se2O5)(SeO3)4", "space_group": "Fdd2", "property": "relaxed structure and ground state", "method": {"name": "B3LYP", "program": "dft", "in_general": "The crystal is relaxed with density functional theory in a plane-wave PAW code, using B3LYP, a hybrid functional that was fitted to molecules, with a fifth of exact exchange, with spin. DFT starts from a learned potential's guess (PET-MAD or PET-OMat) where that lies near the starting structure, and from the starting structure too where the guess goes far. A few collinear magnetic orders are tried wherever a moment survives, and the relaxation keeps the starting symmetry unless such an order lowers it. All this is at 0 K, for perfectly ordered crystals, without zero-point energy, spin–orbit coupling, a Hubbard U or long-range dispersion forces. Here r²SCAN relaxes each crystal first and searches its magnetic orders. B3LYP then relaxes it again on a coarser k-mesh, and its energy is corrected to the usual mesh by the change that r²SCAN shows between the two. In HSE06, where we tested it, that leaves an error of about 2 meV per atom in an insulator, and up to 20 in a metal. Where both functionals give a crystal no moments and a gap of over 0.15 eV, and r²SCAN shows that the coarser mesh displaces its structure, that is corrected in the same way."}, "structure": {"cell": {"a": 12.25, "b": 26.279, "c": 13.27}, "sites": [["Sr", "16b", 0.1016, 0.2113, 0], ["Sr", "16b", 0.123, 0.3718, 0.9701], ["V", "16b", 0.1049, 0.1311, 0.256], ["Se", "16b", 0.0974, 0.0642, 0.9523], ["Se", "16b", 0.1064, 0.4466, 0.7213], ["Se", "16b", 0.1281, 0.0156, 0.5111], ["O", "8a", 0, 0, 0.4479], ["O", "16b", 0.0145, 0.4212, 0.526], ["O", "16b", 0.0398, 0.4032, 0.7971], ["O", "16b", 0.0386, 0.2134, 0.5446], ["O", "16b", 0.0438, 0.0535, 0.8358], ["O", "16b", 0.0578, 0.164, 0.1619], ["O", "16b", 0.0866, 0.042, 0.6194], ["O", "16b", 0.0727, 0.154, 0.395], ["O", "16b", 0.0836, 0.2079, 0.8002], ["O", "16b", 0.0873, 0.3293, 0.4654], ["O", "16b", 0.0886, 0.3709, 0.182]], "relaxed_in": "B3LYP", "starting_structure": "a measured one from the Crystallography Open Database", "before_relaxation": {"space_group": "Fdd2", "cell": {"a": 12.158, "b": 25.161, "c": 12.859}, "sites": [["Sr", "16b", 0.1094, 0.2143, 0], ["Sr", "16b", 0.1212, 0.3794, 0.9769], ["V", "16b", 0.1055, 0.1305, 0.2555], ["Se", "16b", 0.098, 0.061, 0.9578], ["Se", "16b", 0.1099, 0.4502, 0.7235], ["Se", "16b", 0.1206, 0.0255, 0.5062], ["O", "8a", 0, 0, 0.4412], ["O", "16b", 0.0166, 0.4251, 0.53], ["O", "16b", 0.0352, 0.4066, 0.7971], ["O", "16b", 0.0388, 0.2139, 0.5562], ["O", "16b", 0.0476, 0.0522, 0.8357], ["O", "16b", 0.0553, 0.1654, 0.1604], ["O", "16b", 0.0653, 0.0527, 0.6126], ["O", "16b", 0.0691, 0.1548, 0.3994], ["O", "16b", 0.0763, 0.2198, 0.8026], ["O", "16b", 0.0809, 0.3288, 0.4579], ["O", "16b", 0.0894, 0.3703, 0.1901]]}}, "values": {"volume_Å3_per_atom": 16.18, "density_g_per_cm3": 3.92, "band_gap_eV": 4.46, "least_direct_gap_eV": 4.46, "magnetic_order": "none"}, "measured": ["Measured at an unlisted temperature: a = 12.158 Å, b = 25.161 Å and c = 12.859 Å (Yeon et al., Inorganic Chemistry, 2011; COD 4327890). The relaxed volume is 8.6% larger. In the measured cell, the relaxed fractional coordinates put the farthest atom 0.39 Å from its measured place."], "notes_on_the_results": {"notes": ["Relaxed Sr₄V₂O₄(Se₂O₅)(SeO₃)₄: space group Fdd2, 66 atoms in the primitive cell, 16.18 Å³ per atom, 3.92 g/cm³", "Neighbours: Sr1 and Sr2 have 8 O at 2.53 to 3.15 Å [more O from 3.36 Å]. V has 5 O (2 at 1.62 to 1.63 and 3 at 1.93 to 2.06 Å, the nearest two 110° apart). Se1, Se2 and Se3 have 3 O at 1.67 to 1.82 Å [SeO₃ trigonal pyramid]. O1 has 2 Se at 1.82 Å (125° apart). O2 has 1 Se at 1.73 Å and 1 V at 1.93 Å (Se–O–V 134°). O3 and O8 have 1 Se at 1.73 to 1.74 Å, 1 V at 1.98 to 2.06 Å (Se–O–V 123 to 130°) and 1 Sr at 2.64 to 2.68 Å. O4 and O7 have 1 Se at 1.67 to 1.68 Å and 2 Sr (1 at 2.53 to 2.69 and 1 at 2.84 to 3.15 Å). O5 has 1 Se at 1.70 Å and 3 Sr (1 at 2.57, 1 at 2.64 and 1 at 2.97 Å). O6 and O10 have 1 V at 1.62 to 1.63 Å and 1 Sr at 2.54 to 2.59 Å. O9 has 1 Se at 1.67 Å and 2 Sr at 2.56 and 2.66 Å. O11 has 1 Se at 1.71 Å and 3 Sr (1 at 2.65, 1 at 2.70 and 1 at 2.84 Å). The shortest Sr–Se distance is 3.45 Å and Sr–V 3.88 Å.", "DFT ends in this structure both from the starting structure and from a learned potential's guess. Those two relaxations were in r²SCAN, from whose result B3LYP went on.", "Formation energy: −1.890 eV per atom, from fcc Sr (space group Fm-3m), bcc V (space group Im-3m), trigonal Se (space group P3_121) and O₂ molecules.", "Magnetism: no moments.", "r²SCAN had relaxed the crystal to 15.04 Å³ per atom.", "Band gap (B3LYP): 4.46 eV, direct, at Γ. On this structure r²SCAN's gap is 3.00 eV, and direct."]}, "run_times": {"this_calculation": ["The learned potential PET-OMat, first guess at the structure, which DFT may not use (66 atoms): 19 s on 4 vCPUs (AMD EPYC).", "r²SCAN single point, 4 runs (66 atoms): from 36 s to 66 s (both of those: 45 k-points) on 16 vCPUs, summing to 3.5 min.", "r²SCAN single point (66 atoms, 9 k-points): 42 s on 4 vCPUs (AMD EPYC).", "r²SCAN relaxation, 2 runs (66 atoms, 9 k-points, 8 steps): 51 to 55 s each on 16 vCPUs (Intel Xeon).", "B3LYP relaxation (66 atoms, 9 k-points, 9 steps): 3.6 min on 32 vCPUs (AMD EPYC).", "r²SCAN single point with band energies, 2 runs (66 atoms, 9 k-points): 18 s (bands at 4 k-points) and 62 s (bands at 41 k-points) on 16 vCPUs (AMD EPYC).", "B3LYP single point (66 atoms, 9 k-points): 48 s on 32 vCPUs (AMD EPYC).", "Together these used 4.2 vCPU-hours."]}}